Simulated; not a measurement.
{"material": "amorphous SiO₂/largely crystalline HfO₂ with an oxide layer of 75% P and 25% Nd", "family": "dipole layers between amorphous silica and largely crystalline hafnia", "design": {"dopant": "P", "codopant": "Nd", "share": 25}, "added_cations_1e14_per_cm2": {"Nd": 1.81, "P": 5.44}, "method": "Learned potentials made this structure. NEP89 quenched the two films, and PET-MAD relaxed them, and then, with every mass set to 25 u, melted the middle of the stack at 5000 K, held it at 3200 K for 4.5 ps, cooled it to 1400 K in 9 ps and then to 100 K, and relaxed it. r²SCAN in our DFT code at 500 eV (PAW, Γ point, dipole correction) then relaxed it for up to 12 steps, towards 0.12 eV/Å. Atoms tagged 0 stayed where the potentials put them, and those tagged 2 moved as one body. The undoped stacks' and crystalline oxides' values were calculated beforehand in our DFT code, with the same PAW files. A threshold shift is the vacuum step of a blank, which is the same stack with a layer of HfO₂, less this stack's. The learned potential is poor for open 4f shells, so it melted La in place of Nd, and only the DFT relaxation tells the two apart. There Nd is trivalent, with its 4f electrons held in the core, so their levels are left out of the gap. In trials with P alone, no chain of bonds joined the silica to the hafnia in 3 of 16 cells. The shift of such a cell is that of two separate faces with the oxide between them, and not of a bonded gate stack.", "check_against_measurements": "This method missed its check: for six elements, differences between mean shifts were 0.32 V off, where 0.25 was allowed and predicting no change gives 0.44. That supports a large change's direction, and not its size. The other quantities are unchecked. No measured shift was compared for Nd. No measured shift was compared for P.", "limits": "There is no silicon channel, gate metal or fixed charge, and the layer was put at the interface by hand. The potentials have no explicit long-range electrostatics. PET-MAD's energies favour large dipoles more than r²SCAN's do, so it probably exaggerates differences between layers. The slab's free faces can set its gap. The melt's height is fixed by an assumed volume for each oxide, which the added thickness mostly repeats.", "note": "This is one small glass. Its step scatters from glass to glass by 0.6 to 1.2 V, depending on the layer, so only the mean of many is a prediction. A state's shares are as our DFT code divides it among the atoms, and another division would give other shares.", "caution": "Some of these results are doubtful; see the notes after them.", "zero_of_the_shifts": "The blank only adds HfO₂ to HfO₂, which should shift nothing, yet its vacuum step lies 0.26 ± 0.05 V from that of the stack with no layer, for an unknown cause. So the zero of these shifts is unsure by about that much, and those from the blank were mostly more negative than the measured ones.", "threshold_shift_of_all_cells_V": {"mean": -0.706, "standard_error": 0.099, "cells": 126, "mean_from_the_stack_with_no_layer": -0.432}, "r2SCAN": {"vacuum_step_hafnia_less_silica_eV": -1.079, "slab_gap_eV": 4.398, "highest_filled_state_shares": {"O": 0.95, "Si": 0.0, "Hf": 0.05, "Nd": 0.0, "P": 0.0}, "lowest_empty_state_shares": {"O": 0.4, "Si": 0.0, "Hf": 0.59, "Nd": 0.01, "P": 0.0}, "threshold_shift_V": -0.611, "largest_force_left_eV_per_angstrom": 0.165, "dopants": {"Nd": {"effective_coordination_number": 5.45, "oxygen_bond_angstrom": 2.4, "share_of_its_oxygens_on_Si": 0.17, "share_of_its_oxygens_on_Hf": 0.5}, "P": {"effective_coordination_number": 3.91, "oxygen_bond_angstrom": 1.536, "share_of_its_oxygens_on_Si": 0.26, "share_of_its_oxygens_on_Hf": 0.48}}, "Si_O_Si_bridges": 42, "oxygens_on_one_Si": 12, "O_O_bonds": 0}, "structure_from_the_learned_potentials": {"cell_angstrom": [10.5, 10.5, 30.0], "elements": "O O O O O O O O O Si O O Si Si O Si Si Si O O O O O O O Si O O O O O Si O O O O O O O O O O Si Si Si O Si O O O Si O O O Si Si O O Si Si Si O Si O Si Si O O Si O Si Si O Hf O O O O O O O Hf Hf O O O Hf Hf O Hf O O O Hf Hf O Hf O O O Hf O O O O O O Hf O O O O Hf O O Hf O Hf Hf O O O O Hf O Hf O O O O O Hf O Hf Hf O Hf Hf O Hf O Hf O O Nd O O P P O O P O O O O Nd O O O O P O O O O O P P O", "tags": "10010001001010111010110111011000110111100011001000000010111011111011000022212112122111212112221111111212121121222111112212211211122222122122212211111111111111111111111111", "positions_angstrom": [[6.594, 2.42, 11.927], [7.977, 2.748, 6.865], [0.426, 9.484, 7.447], [9.405, 8.444, 14.539], [2.584, 2.646, 5.738], [4.185, 0.449, 6.199], [9.515, 9.741, 5.261], [1.642, 5.59, 9.879], [2.039, 4.202, 7.764], [7.746, 1.691, 8.061], [10.078, 9.213, 12.203], [6.371, 1.012, 7.604], [2.265, 0.674, 9.457], [0.568, 9.525, 5.821], [4.503, 5.308, 13.465], [5.241, 4.933, 9.665], [1.434, 6.522, 11.16], [9.56, 9.828, 8.235], [5.426, 0.826, 10.071], [1.297, 8.131, 5.324], [8.546, 5.969, 10.21], [3.275, 9.931, 9.594], [8.597, 4.931, 5.624], [10.095, 9.24, 16.864], [7.492, 2.282, 9.539], [7.467, 3.259, 12.989], [0.085, 3.268, 6.236], [8.426, 7.015, 12.584], [5.245, 5.886, 11.022], [8.351, 9.051, 7.48], [9.152, 0.88, 8.065], [5.559, 10.349, 6.857], [0.134, 5.93, 11.919], [1.224, 8.04, 10.647], [2.138, 6.81, 7.499], [0.864, 0.12, 10.094], [9.45, 9.133, 9.689], [4.993, 3.392, 10.126], [8.44, 4.351, 12.319], [9.245, 4.48, 8.208], [2.243, 1.184, 7.89], [7.773, 6.522, 7.575], [8.82, 8.537, 12.995], [4.38, 6.455, 12.301], [9.147, 3.828, 6.699], [1.614, 5.299, 5.441], [2.858, 1.407, 12.2], [8.038, 7.598, 5.238], [1.598, 0.23, 5.488], [6.657, 4.666, 8.834], [1.607, 3.85, 6.246], [4.051, 5.562, 8.757], [10.165, 6.702, 6.604], [6.602, 9.758, 5.717], [6.107, 2.238, 10.383], [1.216, 6.734, 6.164], [1.377, 1.066, 12.949], [4.86, 7.794, 13.055], [4.889, 9.838, 9.614], [2.69, 1.112, 6.321], [9.023, 5.77, 11.749], [2.781, 6.513, 12.048], [0.191, 9.27, 10.709], [5.47, 8.948, 10.799], [8.816, 9.174, 15.929], [8.066, 5.465, 8.755], [2.678, 1.766, 10.621], [3.985, 0.332, 12.496], [8.619, 6.443, 6.202], [5.19, 9.317, 8.089], [2.451, 5.576, 8.512], [8.099, 9.102, 5.868], [5.586, 3.864, 22.945], [4.116, 7.364, 24.332], [2.82, 2.117, 24.707], [4.948, 7.882, 17.728], [5.262, 9.114, 24.758], [7.831, 3.668, 19.256], [6.845, 5.688, 21.148], [8.115, 3.865, 22.755], [8.676, 5.664, 17.289], [6.702, 5.614, 23.235], [1.452, 2.117, 23.232], [9.092, 1.298, 19.409], [7.521, 9.433, 12.86], [6.805, 9.012, 21.096], [1.453, 9.116, 23.23], [9.205, 3.923, 20.665], [0.014, 2.114, 24.759], [4.689, 1.758, 20.383], [0.573, 6.308, 17.016], [2.821, 9.119, 24.704], [2.819, 5.62, 24.706], [4.116, 0.364, 24.335], [5.421, 5.627, 19.814], [5.419, 2.178, 18.554], [2.036, 3.867, 19.973], [3.783, 1.712, 16.529], [1.822, 5.658, 20.999], [0.395, 2.805, 20.639], [7.443, 1.978, 18.359], [2.866, 7.366, 22.747], [9.39, 9.159, 20.636], [5.261, 5.613, 24.757], [3.427, 6.072, 18.705], [8.07, 5.617, 24.711], [2.693, 1.984, 20.505], [4.261, 3.505, 17.5], [0.336, 3.866, 22.945], [6.643, 1.801, 21.076], [0.337, 7.366, 22.944], [0.014, 9.116, 24.758], [9.367, 7.365, 24.337], [9.509, 5.719, 21.191], [2.439, 3.625, 18.077], [6.937, 6.607, 17.121], [1.636, 9.052, 21.071], [8.471, 7.302, 20.632], [4.115, 3.863, 24.335], [8.116, 0.366, 22.753], [2.602, 10.141, 15.591], [8.072, 2.117, 24.712], [8.117, 7.364, 22.753], [5.548, 9.587, 12.698], [6.984, 7.217, 19.095], [6.703, 2.116, 23.237], [4.301, 3.957, 20.06], [5.737, 5.059, 17.886], [4.594, 7.451, 20.445], [2.866, 0.366, 22.749], [5.588, 0.366, 22.945], [9.368, 0.364, 24.336], [0.337, 0.366, 22.941], [1.451, 5.617, 23.231], [2.594, 7.435, 20.556], [5.262, 2.114, 24.762], [6.704, 9.115, 23.235], [8.087, 0.106, 20.673], [5.59, 7.364, 22.944], [9.366, 3.865, 24.339], [8.071, 9.118, 24.71], [5.624, 8.998, 19.424], [2.863, 3.866, 22.751], [0.013, 5.616, 24.76], [0.991, 0.384, 19.74], [6.148, 0.592, 14.422], [10.429, 4.676, 18.889], [5.397, 4.922, 14.645], [1.467, 2.402, 13.844], [7.184, 2.039, 16.319], [6.959, 10.469, 18.901], [3.487, 7.284, 17.735], [7.526, 8.388, 16.432], [4.534, 4.14, 15.596], [2.922, 2.741, 13.224], [9.77, 7.102, 19.004], [1.232, 8.193, 15.723], [8.135, 2.136, 13.985], [1.599, 1.95, 15.352], [1.669, 0.83, 17.592], [3.148, 6.977, 16.304], [2.473, 0.969, 16.311], [6.486, 4.004, 14.046], [2.545, 8.286, 18.466], [0.436, 3.415, 13.702], [6.115, 6.089, 15.29], [8.469, 0.195, 15.419], [10.04, 5.931, 18.05], [7.375, 1.213, 15.02], [4.337, 10.378, 19.894]]}, "structure_after_r2SCAN": {"cell_angstrom": [10.5, 10.5, 30.0], "elements": "O O O O O O O O O Si O O Si Si O Si Si Si O O O O O O O Si O O O O O Si O O O O O O O O O O Si Si Si O Si O O O Si O O O Si Si O O Si Si Si O Si O Si Si O O Si O Si Si O Hf O O O O O O O Hf Hf O O O Hf Hf O Hf O O O Hf Hf O Hf O O O Hf O O O O O O Hf O O O O Hf O O Hf O Hf Hf O O O O Hf O Hf O O O O O Hf O Hf Hf O Hf Hf O Hf O Hf O O Nd O O P P O O P O O O O Nd O O O O P O O O O O P P O", "tags": "10010001001010111010110111011000110111100011001000000010111011111011000022212112122111212112221111111212121121222111112212211211122222122122212211111111111111111111111111", "positions_angstrom": [[6.619, 2.214, 11.883], [7.977, 2.748, 6.865], [0.426, 9.484, 7.447], [9.473, 8.426, 14.582], [2.584, 2.646, 5.738], [4.185, 0.449, 6.199], [9.515, 9.741, 5.261], [1.611, 5.542, 9.854], [2.039, 4.202, 7.764], [7.746, 1.691, 8.061], [10.028, 9.175, 12.197], [6.371, 1.012, 7.604], [2.25, 0.626, 9.445], [0.568, 9.525, 5.821], [4.44, 5.189, 13.238], [5.255, 4.971, 9.669], [1.376, 6.464, 11.134], [9.56, 9.828, 8.235], [5.282, 0.918, 9.922], [1.297, 8.131, 5.324], [8.531, 5.938, 10.231], [3.254, 9.873, 9.597], [8.597, 4.931, 5.624], [9.931, 9.15, 17.01], [7.464, 2.288, 9.523], [7.414, 3.112, 12.958], [0.085, 3.268, 6.236], [8.48, 6.933, 12.654], [5.261, 6.007, 10.948], [8.351, 9.051, 7.48], [9.152, 0.88, 8.065], [5.559, 10.349, 6.857], [0.12, 5.791, 11.906], [1.099, 7.961, 10.604], [2.138, 6.81, 7.499], [0.845, 0.052, 10.055], [9.386, 9.144, 9.686], [5.026, 3.462, 10.226], [8.319, 4.289, 12.321], [9.245, 4.48, 8.208], [2.243, 1.184, 7.89], [7.773, 6.522, 7.575], [8.834, 8.47, 13.047], [4.344, 6.47, 12.226], [9.147, 3.828, 6.699], [1.614, 5.299, 5.441], [2.81, 1.342, 12.166], [8.038, 7.598, 5.238], [1.598, 0.23, 5.488], [6.657, 4.666, 8.834], [1.607, 3.85, 6.246], [4.051, 5.562, 8.757], [10.165, 6.702, 6.604], [6.602, 9.758, 5.717], [6.073, 2.228, 10.358], [1.216, 6.734, 6.164], [1.315, 0.881, 12.816], [4.826, 7.775, 13.025], [4.877, 9.87, 9.605], [2.69, 1.112, 6.321], [8.997, 5.684, 11.772], [2.75, 6.547, 11.968], [0.13, 9.236, 10.703], [5.555, 9.081, 10.81], [8.743, 9.079, 15.962], [8.066, 5.465, 8.755], [2.644, 1.732, 10.592], [3.997, 0.34, 12.465], [8.619, 6.443, 6.202], [5.19, 9.317, 8.089], [2.451, 5.576, 8.512], [8.099, 9.102, 5.868], [5.407, 3.71, 22.628], [3.937, 7.211, 24.015], [2.641, 1.964, 24.39], [4.93, 7.576, 17.302], [5.084, 8.96, 24.441], [7.578, 3.608, 19.267], [6.741, 5.606, 20.893], [7.936, 3.712, 22.438], [8.663, 5.36, 16.983], [6.523, 5.46, 22.919], [1.272, 1.963, 22.915], [8.907, 1.26, 19.27], [7.502, 9.317, 12.96], [6.648, 8.791, 20.764], [1.274, 8.962, 22.913], [9.172, 3.712, 20.464], [-0.165, 1.96, 24.442], [4.502, 1.24, 20.077], [0.56, 5.997, 16.856], [2.642, 8.965, 24.388], [2.64, 5.466, 24.389], [3.937, 0.21, 24.018], [5.444, 5.292, 19.487], [5.144, 1.944, 18.311], [2.031, 3.612, 19.86], [3.556, 1.629, 16.257], [1.729, 5.528, 20.633], [0.372, 2.505, 20.542], [7.177, 1.951, 18.304], [2.687, 7.212, 22.431], [9.257, 9.001, 20.32], [5.082, 5.46, 24.441], [3.573, 5.548, 17.939], [7.891, 5.463, 24.394], [2.608, 1.66, 20.227], [4.033, 3.403, 17.305], [0.157, 3.713, 22.629], [6.452, 1.571, 20.716], [0.158, 7.213, 22.628], [-0.165, 8.962, 24.441], [9.188, 7.212, 24.021], [9.405, 5.522, 20.985], [2.221, 3.324, 17.966], [6.939, 6.313, 16.824], [1.503, 8.911, 20.73], [8.376, 7.09, 20.356], [3.936, 3.71, 24.019], [7.937, 0.212, 22.436], [2.456, 9.984, 15.396], [7.893, 1.964, 24.396], [7.938, 7.211, 22.436], [5.541, 9.57, 12.747], [6.932, 6.966, 18.783], [6.524, 1.962, 22.921], [4.167, 3.779, 19.792], [5.868, 4.689, 17.586], [4.471, 7.081, 19.963], [2.686, 0.212, 22.432], [5.409, 0.212, 22.629], [9.189, 0.211, 24.019], [0.158, 0.212, 22.625], [1.272, 5.464, 22.915], [2.501, 7.307, 20.257], [5.083, 1.961, 24.445], [6.525, 8.962, 22.918], [7.916, -0.101, 20.372], [5.411, 7.211, 22.628], [9.187, 3.711, 24.022], [7.892, 8.964, 24.394], [5.596, 8.678, 19.004], [2.684, 3.712, 22.434], [-0.166, 5.462, 24.443], [0.708, 0.268, 19.505], [6.083, 0.505, 14.424], [10.265, 4.364, 18.697], [5.25, 4.754, 14.455], [1.249, 2.206, 13.72], [7.086, 2.007, 16.26], [6.801, 10.308, 18.608], [3.511, 6.902, 17.232], [7.469, 8.182, 16.283], [4.31, 4.082, 15.406], [2.712, 2.656, 13.209], [9.667, 6.805, 18.753], [1.114, 8.103, 15.888], [8.095, 2.012, 13.969], [1.296, 1.731, 15.226], [1.568, 0.573, 17.438], [3.076, 6.864, 15.8], [2.292, 0.804, 16.124], [6.276, 3.723, 13.94], [2.512, 7.768, 18.086], [0.165, 3.15, 13.509], [6.058, 5.9, 15.031], [8.368, 0.103, 15.479], [9.969, 5.621, 17.824], [7.313, 1.13, 15.018], [4.173, 9.895, 19.573]]}, "notes_on_the_results": {"known_limit": "Where our DFT code holds a lanthanide's 4f shell in the core, it uses pslibrary's PAW files with an added f projector. That projector was set by agreement with VASP, so a repeat in VASP isn't wholly independent. "}, "run_times": ["melt and quench of 2 cells with the learned potential PET-MAD, 64 runs (170 atoms): 2,519 to 5,143 s each on 4 vCPUs (AMD EPYC, Intel Xeon).", "r²SCAN relaxation in our DFT code, 127 runs (170 atoms): 147 to 1,183 s each on 16 vCPUs (AMD EPYC, Intel Xeon).", "HSE06 single point in our DFT code, 4 runs (170 atoms): 701 to 963 s each on 16 vCPUs (Intel Xeon).", "r²SCAN relaxation in our DFT code (170 atoms): 905 s on 16 vCPUs (Intel Xeon)."]}